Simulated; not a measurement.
{"formula": "BaLaON", "space_group": "Pmc2_1", "property": "band gap under pressure", "method": {"name": "r²SCAN, from cells of slightly less and more volume with the shape and atoms relaxed, at 0 K", "program": "dft", "known_error": "In our tests of r²SCAN on nine mostly stiff crystals without moments, the gap's dE/d ln V was on average 1.0 eV from the measured one and its dE/dP 7 meV per GPa, though a soft crystal's error per GPa can be many times that."}, "notes": ["The remaining notes are on the crystal's structure and ground state.", "The gap in r²SCAN is typically 20 to 30% too narrow, by our tests."], "caution": "Some of these results are doubtful; see the notes after them.", "structure": {"cell": {"a": 4.353, "b": 7.553, "c": 5.715}, "sites": [["Ba", "2a", 0, 0.1702, 0], ["La", "2b", 0.5, 0.3409, 0.5087], ["O", "2a", 0, 0.194, 0.4737], ["N", "2b", 0.5, 0.3583, 0.926]], "relaxed_in": "r²SCAN", "starting_structure": "a calculated one from the Open Quantum Materials Database"}, "values": {"gap_slope_with_pressure_meV_per_GPa": 36.3, "gap_slope_with_log_volume_eV": -1.83, "least_direct_gap_slope_with_log_volume_eV": null, "hydrostatic_bulk_modulus_GPa": 50.5}, "ground_state": {"method": "r²SCAN", "program": "dft", "energy_above_hull_meV_per_atom": 85, "band_gap_eV": 1.48, "magnetic_order": "none"}, "notes_on_the_results": {"notes": ["With 2% less and more volume (steps of 0.02 in ln V), and the shape and atoms relaxed, the pressure changes by +1.12 and −0.90 GPa, which is a bulk modulus of 50.5 GPa. Each 1% of volume changes a by −0.02%, b by −0.08% and c by 1.10%.", "The r²SCAN gap changes by +35 meV when squeezed and by −39 meV when stretched, so dE/d ln V is −1.83 eV and dE/dP is 36.3 meV per GPa.", "The least direct gap changes by +21 meV when squeezed and by −30 meV when stretched. Those make no single slope. The squeezed side alone gives a dE/d ln V of −1.07 eV and the stretched side −1.49, and neither counts as a result."]}, "run_times": {"this_property": ["r²SCAN relaxation in a fixed cell, 8 runs (8 atoms, 210 k-points): from 9 s (2 steps) to 20 s (6 steps) on 16 vCPUs, summing to 2.0 min.", "r²SCAN single point with band energies, 3 runs (8 atoms, 48 k-points, bands at 43 k-points): 11 to 12 s each on 4 vCPUs (AMD EPYC), summing to 34 s.", "Together these used 34 vCPU-minutes."]}}